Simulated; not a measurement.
{"formula": "ZrSiO4", "space_group": "I4_1/amd", "property": "the elastic constants, and the bulk, shear and Young's moduli, in HSE06+D3", "method": {"name": "small strains in HSE06, starting from the crystal as relaxed in HSE06+D3", "program": "dft", "run_in": "HSE06+D3", "as_run": ["The DFT code strained the relaxed crystal in HSE06+D3. Its stresses are corrected for a coarse k-mesh by runs of r²SCAN+rVV10."], "in_general": "The crystal is relaxed in HSE06, with D3 dispersion if its ground state is in HSE06+D3 or has layers, chains or molecules, and strained slightly along each independent direction, in its magnetic order. Each cell's atoms are relaxed on a coarse k-mesh, and r²SCAN's change of stress on a fine one corrects for that, except in magnetic, correlated or nearly gapless insulators. The moduli are Hill's means at 0 K. The DFT code relaxes the crystal and each strained cell's atoms, and gives the stresses. Our own scripts combine them and fit the constants."}, "notes": ["The DFT code strained the relaxed crystal in HSE06+D3. Its stresses are corrected for a coarse k-mesh by runs of r²SCAN+rVV10."], "values": {"bulk_modulus_in_HSE06+D3_in_GPa": 239, "shear_modulus_in_HSE06+D3_in_GPa": 111, "Young's_modulus_in_HSE06+D3_in_GPa": 288}, "structure": {"origin_choice": 2, "cell": {"a": 6.572, "c": 5.946}, "sites": [["Zr", "4a", 0, 0.75, 0.125], ["Si", "4b", 0, 0.25, 0.375], ["O", "16h", 0, 0.0656, 0.1953]], "relaxed_in": "HSE06+D3", "starting_structure": "a measured one from the Crystallography Open Database"}, "notes_on_the_results": {"notes": ["Elastic constants in GPa (atoms relaxed under strains of about 1%, x along a and y in the plane of a and b): C₁₁ = 444, C₁₂ = 71.4, C₁₃ = 160, C₃₃ = 503, C₄₄ = 114, C₆₆ = 49.1.", "A polycrystal, by Hill's mean: bulk modulus 239 GPa, shear modulus 111 GPa, Young's modulus 288 GPa, Poisson's ratio 0.30.", "Held at the hybrid's lattice and not its own, and with its atoms relaxed, r²SCAN+rVV10 gives a bulk modulus of 249 GPa and a shear modulus of 111 GPa."]}, "run_times": {"this_calculation": ["r²SCAN+rVV10 relaxation in a fixed cell for the elastic constants, 5 runs (12 atoms, 192 k-points): from 8 s (3 steps) to 48 s (7 steps) on 16 vCPUs, summing to 2.8 min.", "HSE06+D3 relaxation in a fixed cell for the elastic constants, 4 runs (12 atoms, 3×3×3 k-mesh): from 45 s to 80 s (both of those: 3 steps) on 16 vCPUs, summing to 4.5 min.", "r²SCAN+rVV10 single point for the elastic constants, 8 runs (12 atoms): from 6 s (3×3×3 k-mesh) to 33 s (192 k-points) on 4 vCPUs (Intel Xeon), summing to 2.1 min.", "Together these used 2.1 vCPU-hours."]}}